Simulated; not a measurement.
{"formula": "Cs2Ni2PaS4", "space_group": "C2/m", "property": "refractive index and optical absorption", "method": {"name": "r²SCAN by independent particles, moved to HSE06's gap, without excitons, local fields, phonons or spin–orbit coupling", "program": "dft", "known_error": "We have no test on magnets, and in our tests on 54 other crystals with direct gaps over 1.2 eV, it missed the refractive index measured below the gap by 3% on average."}, "notes": ["HSE06 can open a false gap in a magnetic chalcogenide, pnictide or intermetallic compound of V, Cr, Fe, Co or Ni that is really a metal, or make a real gap far too wide: in one of our tests three times the measured one.", "The onsets share the error of HSE06's gap. In our tests on 44 magnetic insulators of 3d metals, HSE06 missed the measured gap, mostly an edge of absorption, by 0.7 eV on average, and was usually too wide.", "The remaining notes are on the crystal's structure and ground state.", "Few compounds of Pa have been made, so a missing competing phase is likelier than usual.", "r²SCAN's large moments can open a gap in a chalcogenide or pnictide of Fe, Co or Ni that is really a metal, as FeSe is, though a real gap may also be over twice as wide.", "r²SCAN can choose the wrong magnetic order, or give one to a crystal that really has none."], "caution": "Some of these results are doubtful; see the notes after them.", "values": {"refractive_index_at_long_wavelengths": 3.2, "electronic_permittivity": 10.2, "refractive_index_at_589_nm": 2.92, "refractive_index_at_589_nm_by_polarisation": {"nearly perpendicular to the ac plane": 2.74, "at 8° from c": 2.61, "perpendicular to the bc plane": 3.41}, "birefringence_at_long_wavelengths": 1.103, "birefringence_at_589_nm": 0.806, "abbe_number": null, "onset_of_direct_absorption_at_1_per_μm_eV": 0.9, "onset_above_band_gap_eV": 0.01, "onset_of_direct_absorption_at_10_per_μm_eV": 0.92, "direct_absorption_at_589_nm_per_μm": 22, "efficiency_of_an_ideal_solar_cell_0.5_μm_thick_by_direct_absorption_percent": 28.6}, "structure": {"cell": {"a": 14.068, "b": 3.905, "c": 8.236, "beta": 107.95}, "sites": [["Cs", "4i", 0.1426, 0, 0.5638], ["Ni", "4i", 0.3203, 0, 0.0135], ["Pa", "2a", 0, 0, 0], ["S", "4i", 0.1964, 0, 0.1413], ["S", "4i", 0.4758, 0, 0.2144]], "relaxed_in": "r²SCAN", "starting_structure": "a calculated one from the Alexandria database"}, "ground_state": {"method": "r²SCAN", "program": "dft", "energy_above_hull_meV_per_atom": 22, "magnetic_order": "antiferromagnetic"}, "notes_on_the_results": {"notes": ["Every transition is moved up by 0.52 eV, which makes the least direct gap 0.90 eV, as in HSE06. That is also its band gap, to within 0.02 eV.", "The transition across r²SCAN's least direct gap is weak: its Kane energy 2|p|²/m is 0.04 eV, as a mean over polarisations. No transition at that point up to 3.0 eV higher has a mean Kane energy of 1 eV. But absorption is strong just above that gap, so the transition across the least direct gap doesn't describe the edge.", "The polarisations' onsets lie close together: their spread, from where one reaches 1 per μm to where all do, is 0.05 eV.", "Up to 8 eV, the mean ε₂, smoothed by 0.1 eV, has 6 peaks, of which the lowest in energy and the most prominent are 7.6 at 1.5 eV, 7.1 at 2.6 eV, 4.7 at 3.4 eV and 4.8 at 4.5 eV.", "Light of 589 nm lies above the direct gap, so the index there is the real part of a complex one, which we haven't tested and which can change fast with the wavelength. The mean index doesn't rise from 656 nm to 486, where it is 2.99 and 2.71, so it has no Abbe number.", "Sunlight (AM1.5G) offers 52.1 mA/cm² above the band gap of 0.88 eV, of which a film 500 nm thick on a mirror, with no reflection at its front, absorbs 52.0. With only the radiative loss of a perfect absorber with that gap, a film's efficiency would be 28.6%. That is as uncertain as the absorption near the edge.", "The shift exceeds the gap that it corrects, so the strength of the absorption near the edge is uncertain. Where that absorption is strong, the index is uncertain too, even at long wavelengths. In a magnet one shift for all transitions is crude, and those within an ion's own shell, which colour many such crystals, are missing. Its magnetic order, with its orbitals, has less symmetry than the given structure, and so adds to any difference between polarisations. Domains, or warmth, would average that part out. If p, d or f levels of Pa form a band edge, spin–orbit coupling mixes them, which can brighten a weak or forbidden transition, though not one that parity forbids. r²SCAN misplaces the f levels of Pa, so the transitions from or to them are unreliable.", "The remaining notes are on the crystal's structure and ground state.", "In its magnetic order, a distortion shifts atoms by up to 0.02 Å, which is averaged out in the structure that is given."]}, "run_times": {"this_property": ["HSE06 single point with band energies, 4 runs (18 atoms, 18 k-points, spin-polarised): from 17 min (bands at 15 k-points) to 20 min (bands at 8 k-points) on 16 vCPUs, summing to 72 min.", "PBEsol+U single point, 2 runs (18 atoms, 8 k-points, spin-polarised): 11 s to 3.0 min each on 4 vCPUs (AMD EPYC).", "PBEsol+U search for the lowest filling of the orbitals (18 atoms, 8 k-points, spin-polarised, light settings): 4.5 min on 4 vCPUs (AMD EPYC).", "HSE06 single point with band energies, with its SCF unconverged, 2 runs (18 atoms, 18 k-points, bands at 8 k-points, spin-polarised): 3.1 to 3.6 min each on 16 vCPUs (AMD EPYC).", "r²SCAN single point with independent-particle optics, 2 runs (18 atoms, 240 k-points, spin-polarised): 1.9 min (1 k-point for the optics, 67 empty bands) and 92 min (124 empty bands, k·p interpolation between the k-points) on 16 vCPUs (AMD EPYC).", "Together these used 47 vCPU-hours."]}}